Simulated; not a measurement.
{"formula": "K2TlPuCl6", "space_group": "P2_1/c", "property": "electric field gradients and quadrupole couplings", "method": {"name": "r²SCAN+U (U = 1 eV on Pu)", "program": "dft", "known_error": "In our tests on 74 crystals, none a known magnet or with a U, 83 quadrupole couplings lay typically 10% from the measured ones, but small ones can be far off, and in four salts with nearly degenerate d orbitals Fe's Mössbauer splittings were mostly 1.6 to 3 times too large."}, "notes": ["The gradients are for atoms at rest. Vzz is the tensor's principal value of largest size. A coupling is the size of eQVzz/h, for the isotope's tabulated quadrupole moment Q (Stone, IAEA, INDC(NDS)-0833, 2021). A site's number counts its element's sites in the structure's order.", "Spin–orbit coupling is left out, which can move the gradients at and beside Tl and Pu. In our tests it moved some heavy elements' by next to nothing, and Bi's in Bi₂Se₃ by over half.", "We haven't compared a gradient at Tl with measurement, so the known error doesn't cover it.", "The gradients are those of the magnetic state, whose order, uneven filling of the orbitals or slight distortion can give a site a gradient or an asymmetry that the structure's symmetry forbids. Where it makes a site's atoms differ, the largest is given. An NQR line leaves out the hyperfine field of that order, which would split it.", "The remaining notes are on the crystal's structure and ground state.", "With spin–orbit coupling a gap in r²SCAN+U is usually too narrow, so it needn't be nearer the real one than the gap without.", "r²SCAN+U can choose the wrong magnetic order, or give one to a crystal that really has none."], "caution": "The crystal's structure or ground state is in some doubt; see the notes after the results.", "structure": {"cell": {"a": 7.506, "b": 8.13, "c": 12.643, "beta": 122.44}, "sites": [["K", "4e", 0.2041, 0.0798, 0.7366], ["Tl", "2a", 0, 0, 0], ["Pu", "2d", 0.5, 0, 0.5], ["Cl", "4e", 0.1494, 0.1707, 0.4459], ["Cl", "4e", 0.2492, 0.7222, 0.4119], ["Cl", "4e", 0.4156, 0.0745, 0.2673]], "relaxed_in": "r²SCAN+U (U = 1 eV on Pu)", "starting_structure": "a calculated one from the Alexandria database"}, "values": {"sites": {"K": {"Vzz_1e21_V_per_m2": 1.15, "asymmetry": 0.67, "isotope": "39K", "quadrupole_coupling_size_MHz": 1.68, "highest_NQR_line_MHz": 0.899}, "Tl": {"Vzz_1e21_V_per_m2": -4.32, "asymmetry": 0.58}, "Pu": {"Vzz_1e21_V_per_m2": null}, "Cl1": {"Vzz_1e21_V_per_m2": 3.61, "asymmetry": 0.28, "Vzz_axis": "at 12° to its shortest bond (to Pu)", "isotope": "35Cl", "quadrupole_coupling_size_MHz": 7.13, "highest_NQR_line_MHz": 3.61}, "Cl2": {"Vzz_1e21_V_per_m2": 3.29, "asymmetry": 0.31, "Vzz_axis": "towards a neighbouring Pu", "isotope": "35Cl", "quadrupole_coupling_size_MHz": 6.51, "highest_NQR_line_MHz": 3.31}, "Cl3": {"Vzz_1e21_V_per_m2": 3.29, "asymmetry": 0.52, "Vzz_axis": "at 13° to its shortest bond (to Pu)", "isotope": "35Cl", "quadrupole_coupling_size_MHz": 6.5, "highest_NQR_line_MHz": 3.39}}}, "ground_state": {"method": "r²SCAN+U", "program": "dft", "energy_above_hull_meV_per_atom": 31, "magnetic_order": "ferromagnetic", "kind_of_order_is_decided_in_this_method": false}, "notes_on_the_results": {"notes": ["In 10²¹ V/m², Vzz comes out as +10.6 (asymmetry 0.08) at Pu. That isn't given as a value, since the f shell may be partly filled, and this calculation can't be relied on for which of its orbitals are filled.", "By Löwdin's projections, Cl1's p orbital along the axis of Vzz holds 1.77 electrons, and the two across it 1.88 each on average; Cl2's p orbital along the axis of Vzz holds 1.80 electrons, and the two across it 1.88 each on average; Cl3's p orbital along the axis of Vzz holds 1.78 electrons, and the two across it 1.87 each on average. These counts move charge from anions to cations, so they compare only between sites with like neighbours, and to about 0.03 electron. In our tests an imbalance of under 0.2 electron followed the gradient poorly.", "The remaining notes are on the crystal's structure and ground state.", "The ground state's moments on plutonium are the spins alone, without the orbital moments that spin–orbit coupling brings. The real moments on plutonium, and their order, may be quite different, or they may vanish.", "The magnetic order is undecided, since the lowest states are too close to rank with confidence. The spins lie 7.5 Å or more apart and hardly couple, so they would be paramagnetic at all but the lowest temperatures.", "The electrons with a U may settle in several states, and this is the lowest that a search found in this cell."]}, "run_times": {"this_property": ["r²SCAN+U single point with electric field gradients (20 atoms, 60 k-points, spin-polarised): 77 s on 16 vCPUs (Intel Xeon).", "r²SCAN+U single point (20 atoms, 60 k-points, spin-polarised): 2.1 min on 16 vCPUs (Intel Xeon).", "Together these used 55 vCPU-minutes."]}}